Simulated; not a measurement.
{"formula": "MgMnV4O12", "space_group": "C2", "property": "orbital make-up of the electronic states", "method": {"name": "r²SCAN+U (U = 1.7 eV on Mn and 1 eV on V), with Löwdin's projections of the states", "program": "our DFT code", "known_error": "In our tests on eleven compounds of Cr to Ni, VASP's U, which acts on other orbitals than our DFT code's, gave the d states 1 to 9 points more of the valence edge, in one made the lowest empty state another band's, and moved the d states' centre up by up to 0.4 eV and the anion's p down by up to 0.6 in the five where those were compared, while another choice of orbitals often changes a share by 10 to 60% of itself."}, "notes": ["Our DFT code projects the states on free atoms' orbitals, made orthogonal by Löwdin's method, and our own script averages over energy, so counts and shares are approximate.", "A shell's centre is the mean energy of the middle 80% of its filled states, over all its element's atoms, and its marks are the means around their 10% and 90% points. Its count includes its share of the bonds, so a formally empty shell has one too.", "What a shell has below the lowest energy that is counted, as in the 2s bands of N, O and F, is left out, so its count can be short.", "Energies are from the valence-band top, and states are counted down to −12 eV. A shell may have gaps between its marks, so its centre is a mean and needn't be a level. Weight in a distant band can pull a mark far out, and the centre too.", "The U lowers the filled states of the shell that it acts on and raises the empty ones, so these figures depend on its size.", "The shares of the highest filled and the lowest empty state are means over any states that are degenerate with them. Those within 0.3 eV can differ, since a flatter band nearby can outweigh that state.", "The rest of the states lies in shells that aren't named, such as most elements' outer s, or in no orbital, as between the atoms. Most metals' empty p shells aren't projected on, so their neighbours' counts and shares take in part of that weight.", "The remaining notes are on the crystal's structure and ground state.", "In our tests on oxides of divalent Mn or Ni, the gap in r²SCAN with a U was mostly too narrow, by up to 1.8 eV.", "r²SCAN+U can choose the wrong magnetic order, or give one to a crystal that really has none."], "caution": "The crystal's structure or ground state is in some doubt; see the notes after the results.", "values": {"filled_shells": {"Mn 3d": {"electrons_per_atom": 5.1, "centre_eV": -2.28, "lower_mark_eV": -4.8, "upper_mark_eV": -0.3}, "V 3d": {"electrons_per_atom": 2.9, "centre_eV": -4.32, "lower_mark_eV": -5.5, "upper_mark_eV": -2.5}, "O 2p": {"electrons_per_atom": 4.8, "centre_eV": -3.44, "lower_mark_eV": -5.3, "upper_mark_eV": -1.7}}, "shares_within_0.3_eV_of_the_valence_band_top_percent": {"Mn 3d": 52, "O 2p": 30, "V 3d": 13, "the rest": 5}, "shares_within_0.3_eV_of_the_conduction_band_bottom_percent": {"V 3d": 74, "O 2p": 21, "Mn 3d": 1, "the rest": 4}, "shares_of_the_highest_filled_state_percent": {"Mn 3d": 51, "O 2p": 33, "V 3d": 11, "the rest": 5}, "shares_of_the_lowest_empty_state_percent": {"V 3d": 76, "O 2p": 19, "the rest": 4}, "other_spins_edge_below_the_valence_band_top_eV": 1.3, "other_spins_edge_above_the_conduction_band_bottom_eV": 0.05, "top_and_bottom_have_opposite_spins": false}, "structure": {"cell": {"a": 10.678, "b": 8.428, "c": 5.832, "beta": 112.27}, "sites": [["Mg", "2a", 0, -0.0043, 0], ["Mn", "2b", 0, 0.1985, 0.5], ["V", "4c", 0.203, 0.8515, 0.4601], ["V", "4c", 0.2067, 0.6549, 0.9693], ["O", "4c", 0.122, 0.1315, 0.8912], ["O", "4c", 0.1248, 0.0293, 0.4031], ["O", "4c", 0.1332, 0.3661, 0.4525], ["O", "4c", 0.1361, 0.7798, 0.1471], ["O", "4c", 0.143, 0.4827, 0.9453], ["O", "4c", 0.1536, 0.7406, 0.6678]], "relaxed_in": "r²SCAN+U (U = 1.7 eV on Mn and 1 eV on V)", "starting_structure": "a calculated one from the Materials Project"}, "ground_state": {"method": "r²SCAN+U", "program": "our DFT code", "energy_above_hull_meV_per_atom": 81, "magnetic_order": "ferromagnetic", "kind_of_order_is_decided_in_this_method": false}, "notes_on_the_results": {"notes": ["The remaining notes are on the crystal's structure and ground state.", "Another structure of this formula, one from the Materials Project in space group C2 too but with its atoms arranged differently, lies 81 meV per atom below the crystal.", "The magnetic order is undecided, since the lowest states are too close to rank with confidence."]}, "run_times": {"this_property": ["Our DFT code, r²SCAN+U single point with density of states (18 atoms, 80 k-points, 891-point k-mesh for the density of states, spin-polarised): 2.4 min on 16 vCPUs (AMD EPYC)."]}}